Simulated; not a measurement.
{"formula": "Zr3Fe2In3", "space_group": "P-62m", "property": "electric field gradients and quadrupole couplings", "method": {"name": "r²SCAN", "program": "dft", "known_error": "In our tests on 74 crystals, none a known magnet or with a U, 83 quadrupole couplings lay typically 10% from the measured ones, but small ones can be far off, and in four salts with nearly degenerate d orbitals Fe's Mössbauer splittings were mostly 1.6 to 3 times too large."}, "notes": ["The gradients are for atoms at rest. Vzz is the tensor's principal value of largest size. A coupling is the size of eQVzz/h, for the isotope's tabulated quadrupole moment Q (Stone, IAEA, INDC(NDS)-0833, 2021).", "Spin–orbit coupling is left out, which can move the gradients at and beside In. In our tests it moved some heavy elements' by next to nothing, and Bi's in Bi₂Se₃ by over half.", "The gradients are those of the magnetic state, whose order, uneven filling of the orbitals or slight distortion can give a site a gradient or an asymmetry that the structure's symmetry forbids. Where it makes a site's atoms differ, the largest is given. An NQR line leaves out the hyperfine field of that order, which would split it.", "The remaining notes are on the crystal's structure and ground state.", "r²SCAN puts the magnetic metals Cr, Fe and Co too low in energy beside many of their compounds, so one that has been made can seem unstable, most of all where that element is among its competing phases.", "r²SCAN can give a metal moments that are too large, or that the real one lacks, and can choose the wrong order."], "caution": "Some of these results are doubtful; see the notes after them.", "structure": {"cell": {"a": 7.319, "c": 3.378}, "sites": [["Zr", "3f", 0.4232, 0, 0], ["Fe", "2d", "1/3", "2/3", 0.5], ["In", "3g", 0.7644, 0, 0.5]], "relaxed_in": "r²SCAN", "starting_structure": "a calculated one from the Alexandria database"}, "values": {"sites": {"Zr": {"Vzz_1e21_V_per_m2": 6.98, "asymmetry": 0.11, "isotope": "91Zr", "quadrupole_coupling_size_MHz": 29.7, "highest_NQR_line_MHz": 8.9}, "Fe": {"Vzz_1e21_V_per_m2": -3.39, "asymmetry": 0.0}, "In": {"Vzz_1e21_V_per_m2": -9.89, "asymmetry": 0.68, "Vzz_axis": "at right angles to c", "isotope": "115In", "quadrupole_coupling_size_MHz": 185, "highest_NQR_line_MHz": 29.6}}}, "ground_state": {"method": "r²SCAN", "program": "dft", "energy_above_hull_meV_per_atom": 91, "magnetic_order": "ferromagnetic"}, "notes_on_the_results": {"notes": ["By Löwdin's projections, In's p orbital along the axis of Vzz holds 0.94 electrons, and the two across it 0.76 each on average. These counts move charge from anions to cations, so they compare only between sites with like neighbours, and to about 0.03 electron. In our tests an imbalance of under 0.2 electron followed the gradient poorly.", "At Zr and Fe, a coarser mesh of k-points may change the gradient by up to a quarter, or by 0.04 × 10²¹ V/m² where it is small."]}, "run_times": {"this_property": ["r²SCAN single point with electric field gradients, 2 runs (8 atoms, spin-polarised): 72 s (1,539 k-points) and 2.1 min (2,904 k-points) on 16 vCPUs (Intel Xeon).", "r²SCAN single point (8 atoms, 720 k-points, spin-polarised): 4.9 min on 4 vCPUs (Intel Xeon).", "Together these used 73 vCPU-minutes."]}}